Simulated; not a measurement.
{"material": "amorphous Ga₆₄Sn₂₈Hf₈ oxide", "family": "amorphous oxide semiconductors", "design": {"base": "Ga", "second": "Hf", "second_percent": 8, "third": "Sn", "third_percent": 28, "fourth": null, "fourth_percent": 0}, "nominal_atomic_percent": {"Ga": 23.88, "Hf": 2.99, "O": 62.69, "Sn": 10.45}, "method": "One cell of this glass, which learned potentials quenched from the melt and DFT then relaxed. One cell's values scatter about the glass's. Springs kept the hot anions from pairing. So fast a quench leaves more disorder than a real glass has, and the composition may really crystallise or unmix. VASP then calculated the cells in r²SCAN+rVV10 at one k-point, without spin. A cell counts as relaxed if no force is over 0.15 eV/Å. A learned potential proposes how the ions follow a strain or a field, and directions in which it slides are pinned. That can leave one cell's modulus a fifth too high. The moduli are Voigt's averages, an upper bound. Neighbours are counted within 1.32 times the cation's usual distance to its three nearest anions, and their means are over the cations. The mean bond length averages each kind of bond's median. The formation energy is from the elements' crystals and molecules, whose runs had their own cutoff and k-meshes, with no correction. The electrons' responses are plain r²SCAN's. The spectrum is of independent electrons on a finer mesh, with the empty bands raised by HSE06's shift. Tauc's line is fitted where α is 30,000 to 200,000 per cm, and no gap is given where it ends well below the cells' lowest transitions. The index is at 633 nm, from ε∞ in a finite field, with that spectrum's dispersion.", "check_against_measurements": {"summary": "Against measurements on dense films and bulk glasses of oxides and oxynitrides, this method's mean error, and its root-mean-square error in a change, were: density 1% low and 5% (45 cases); Young's modulus 18% low and 21% (29 cases); index 1% high and 3% (34 cases); dielectric constant κ 3% low and 37% (76 cases); Tauc gap 13% low and 23% (31 cases, and 1 with no value). Over amorphous materials of all sorts, they were 1% high and 2% for 50 bond lengths, and 1% high and 13% for 53 coordination numbers. No formation energy or thermal conductivity was compared.", "properties": {"density": {"bar": "met", "least_change_taken_as_resolved": "12%"}, "Young's modulus": {"bar": "missed, with an error in a change of 21% (23% among films), against a bar of 11% and 64% for predicting no change", "least_change_taken_as_resolved": "26%"}, "refractive index": {"bar": "missed, with an error in a change of 4.1% among films, against a bar of 3.5% and 19% for predicting no change", "least_change_taken_as_resolved": "7%"}, "dielectric constant κ": {"bar": "missed, with an error in a change of 37% (45% among films), against a bar of 15% and 90% for predicting no change", "least_change_taken_as_resolved": "57%"}, "mean bond length": {"bar": "missed, with an error in a change of 2.7% among films, against a bar of 2% and 22% for predicting no change", "least_change_taken_as_resolved": "4%"}, "mean coordination number": {"bar": "missed, with an error in a change of 13% (15% among films), against a bar of 10% and 69% for predicting no change", "least_change_taken_as_resolved": "17%"}}}, "atoms_in_the_cell": {"Ga": 24, "Hf": 3, "O": 62, "Sn": 10}, "density_g_per_cm3": 6.187, "youngs_modulus_gpa": 117.926, "mean_coordination": 5.108, "mean_bond_length_angstrom": 1.969, "formation_energy_ev_per_atom": -2.084, "static_dielectric_constant": 13.209, "refractive_index": 1.971, "tauc_gap_ev": 3.158, "bulk_modulus_gpa": 94.431, "shear_modulus_gpa": 45.642, "electronic_dielectric_constant": 3.758, "hse06_gap_between_levels_at_gamma_ev": 3.082, "failures": [], "structure_from_the_learned_potential": {"cubic_cell_side_angstrom": 10.608, "positions_angstrom": {"Ga": [[4.452, 6.588, 2.19], [0.506, 6.379, 10.139], [7.25, 8.017, 2.029], [1.486, 5.294, 2.29], [3.95, 6.23, 9.759], [5.673, 2.52, 8.873], [0.428, 4.089, 5.032], [9.097, 0.517, 1.932], [7.052, 0.47, 0.002], [8.703, 8.348, 5.954], [3.071, 5.592, 4.883], [4.833, 0.327, 6.471], [7.436, 5.868, 9.864], [10.239, 0.583, 4.646], [1.956, 8.349, 1.019], [0.147, 1.302, 9.729], [6.95, 10.381, 4.292], [5.088, 3.252, 4.42], [10.312, 8.075, 3.336], [8.303, 2.754, 4.735], [9.238, 3.619, 7.847], [0.717, 10.143, 7.556], [5.819, 8.409, 8.655], [6.895, 3.295, 1.611]], "Hf": [[2.617, 4.489, 7.872], [4.646, 10.046, 2.216], [8.994, 8.529, 9.734]], "O": [[0.173, 5.236, 0.966], [6.749, 9.775, 2.363], [2.554, 10.121, 0.947], [7.656, 4.844, 0.802], [4.336, 1.796, 5.301], [9.929, 9.912, 3.195], [4.675, 1.039, 8.289], [3.513, 6.435, 7.896], [1.688, 5.579, 6.076], [5.109, 9.733, 4.277], [5.306, 8.736, 6.857], [3.98, 8.887, 9.056], [8.213, 1.05, 3.859], [4.629, 4.803, 5.369], [2.978, 1.901, 0.091], [8.111, 3.802, 3.075], [3.844, 8.25, 1.835], [8.847, 7.188, 2.523], [3.12, 10.266, 6.461], [0.099, 1.222, 1.031], [7.488, 8.632, 4.655], [3.117, 5.694, 3.062], [6.853, 6.567, 6.056], [5.298, 10.537, 0.266], [6.717, 3.451, 5.358], [10.162, 7.545, 5.122], [2.198, 2.759, 7.199], [1.16, 7.49, 2.462], [10.256, 2.914, 9.15], [1.438, 0.879, 3.765], [8.634, 2.281, 6.72], [2.169, 3.571, 4.636], [9.192, 10.136, 6.064], [4.933, 3.863, 7.863], [0.886, 5.587, 8.506], [2.194, 3.531, 1.874], [0.725, 0.701, 6.169], [6.62, 0.435, 6.102], [7.324, 9.464, 8.675], [0.29, 8.301, 10.443], [0.079, 5.157, 3.535], [1.617, 0.316, 8.999], [9.86, 4.752, 6.418], [4.761, 5.543, 0.75], [5.847, 6.572, 9.018], [3.151, 4.437, 9.753], [5.995, 7.006, 3.094], [5.654, 2.967, 0.055], [9.204, 7.753, 7.618], [9.773, 10.518, 8.672], [7.264, 1.526, 9.044], [10.126, 2.538, 4.555], [1.264, 8.365, 7.314], [3.665, 7.398, 5.225], [9.195, 6.487, 9.796], [5.277, 3.513, 2.598], [7.272, 7.744, 0.212], [3.863, 1.17, 2.572], [7.722, 1.675, 1.275], [8.587, 10.058, 0.46], [7.635, 4.568, 8.32], [2.371, 6.794, 0.062]], "Sn": [[3.272, 8.298, 7.07], [3.513, 0.193, 9.747], [5.651, 7.802, 4.995], [9.145, 5.221, 2.154], [8.112, 0.512, 7.49], [6.254, 4.869, 6.787], [0.135, 6.597, 6.91], [1.971, 1.417, 1.895], [2.338, 1.7, 5.477], [3.931, 3.589, 0.863]]}}, "structure_relaxed_by_dft": {"cubic_cell_side_angstrom": 10.56, "positions_angstrom": {"Ga": [[4.461, 6.554, 2.148], [0.5, 6.334, 10.087], [7.208, 8.002, 1.998], [1.485, 5.32, 2.261], [3.921, 6.193, 9.699], [5.663, 2.517, 8.821], [0.462, 4.071, 5.005], [9.054, 0.523, 1.943], [7.023, 0.467, 0.0], [8.578, 8.232, 5.942], [3.056, 5.574, 4.846], [4.822, 0.316, 6.44], [7.388, 5.833, 9.826], [10.184, 0.559, 4.632], [1.943, 8.32, 1.007], [0.158, 1.281, 9.705], [6.91, 10.358, 4.247], [5.072, 3.27, 4.431], [10.262, 8.019, 3.343], [8.293, 2.767, 4.745], [9.206, 3.588, 7.826], [0.67, 10.071, 7.51], [5.79, 8.37, 8.649], [6.857, 3.286, 1.617]], "Hf": [[2.633, 4.446, 7.816], [4.6, 10.029, 2.196], [8.958, 8.495, 9.688]], "O": [[0.162, 5.184, 0.951], [6.697, 9.766, 2.329], [2.547, 10.097, 0.977], [7.622, 4.819, 0.809], [4.339, 1.793, 5.289], [9.891, 9.849, 3.188], [4.666, 1.021, 8.245], [3.489, 6.407, 7.836], [1.662, 5.531, 6.029], [5.053, 9.714, 4.248], [5.278, 8.713, 6.825], [3.942, 8.83, 9.025], [8.202, 1.057, 3.847], [4.632, 4.844, 5.379], [2.933, 1.908, 0.067], [8.07, 3.798, 3.092], [3.847, 8.216, 1.794], [8.811, 7.166, 2.468], [3.087, 10.226, 6.416], [0.095, 1.223, 1.053], [7.44, 8.61, 4.583], [3.134, 5.664, 3.028], [6.87, 6.601, 6.025], [5.262, 10.487, 0.249], [6.703, 3.471, 5.386], [10.072, 7.466, 5.113], [2.191, 2.712, 7.171], [1.176, 7.448, 2.468], [10.204, 2.901, 9.153], [1.464, 0.83, 3.755], [8.639, 2.242, 6.678], [2.22, 3.541, 4.609], [9.165, 10.02, 6.061], [4.896, 3.858, 7.823], [0.884, 5.536, 8.46], [2.168, 3.532, 1.866], [0.696, 0.715, 6.158], [6.608, 0.438, 6.058], [7.287, 9.434, 8.64], [0.306, 8.274, 10.398], [0.086, 5.158, 3.526], [1.604, 0.278, 8.956], [9.789, 4.714, 6.384], [4.781, 5.512, 0.705], [5.825, 6.5, 8.897], [3.123, 4.406, 9.708], [5.987, 6.96, 3.082], [5.627, 2.934, 0.061], [9.144, 7.697, 7.618], [9.717, 10.449, 8.657], [7.253, 1.53, 8.994], [10.12, 2.527, 4.498], [1.244, 8.302, 7.274], [3.62, 7.392, 5.184], [9.147, 6.458, 9.784], [5.254, 3.546, 2.605], [7.173, 7.716, 0.166], [3.872, 1.237, 2.537], [7.689, 1.674, 1.274], [8.552, 9.994, 0.478], [7.598, 4.526, 8.301], [2.358, 6.735, 0.084]], "Sn": [[3.245, 8.267, 7.036], [3.487, 0.199, 9.699], [5.606, 7.787, 4.949], [9.108, 5.19, 2.15], [8.081, 0.488, 7.449], [6.235, 4.913, 6.794], [0.113, 6.545, 6.884], [1.956, 1.441, 1.903], [2.337, 1.661, 5.454], [3.908, 3.567, 0.863]]}}, "run_times": ["melt and quench on the learned potential PET-MAD-S 1.6 (with VASP's single points, to correct its pressure), 5 runs (99 to 102 atoms): 2,095 to 5,019 s each on 16 vCPUs (AMD EPYC, Intel Xeon).", "r²SCAN+rVV10 relaxation in VASP, 6 runs (99 to 102 atoms): 752 to 3,078 s each on 16 vCPUs (AMD EPYC, Intel Xeon).", "r²SCAN response to a field in VASP, 4 runs (99 to 102 atoms): 1,623 to 2,803 s each on 16 vCPUs (AMD EPYC, Intel Xeon).", "r²SCAN+rVV10 force constants in VASP, 4 runs (99 to 102 atoms): 1,640 to 2,325 s each on 16 vCPUs (AMD EPYC, Intel Xeon).", "r²SCAN+rVV10 elastic constants in VASP, 6 runs (99 to 102 atoms): 2,255 to 3,085 s each on 16 vCPUs (AMD EPYC, Intel Xeon).", "HSE06 levels in VASP, 4 runs (99 to 102 atoms): 358 to 703 s each on 16 vCPUs (AMD EPYC, Intel Xeon).", "r²SCAN optical spectrum in VASP, 4 runs (99 to 102 atoms): 1,313 to 2,394 s each on 16 vCPUs (AMD EPYC, Intel Xeon).", "melt and quench on the learned potential PET-MAD-S 1.6 (102 atoms): 4,648 s on 4 vCPUs (Intel Xeon)."]}